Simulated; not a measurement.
{"formula": "Sc4AsP3", "space_group": "Cmmm", "property": "relaxed structure and formation energy", "method": {"name": "r²SCAN", "program": "dft", "known_error": "On compounds other than oxides and halides in our tests, it missed measured formation enthalpies by 0.06 eV per atom and volumes by 1.6% on average. Its competing phases and elements may have used one too. Put on one zero, their energies agreed within 0.13 meV per atom in nine of ten, but about one magnetic run in fifty ended in another state."}, "notes": ["A learned potential took the relaxation's first steps, and DFT finished it. No distortion of lower symmetry was looked for, except any that an order of spins or orbitals brings, so the crystal may be unstable against one.", "The hull is built from a list of measured and predicted phases of these elements, in the same method. Most of those were relaxed by a learned potential and then loosely by DFT, which in a few left the potential's cell as it was.", "In our tests the cohesive energies of 22 transition metals missed by 0.4 eV per atom on average, and a compound carries its elements' errors in proportion.", "The states at the Fermi level are averaged over about 0.1 eV.", "A label such as Sc1 counts that element's sites, in the structure's order.", "The formation energy is relative to hcp Sc (ferromagnetic in r²SCAN, unlike the real metal; the moments lower that metal by about 40 meV per Sc atom), black As (not its usual form) and black P (measured enthalpies usually start from red P or else from white P, which lies higher).", "Our list of phases has no other structure of this formula, so none was compared."], "values": {"formation_energy_eV_per_atom": -1.663, "energy_above_hull_meV_per_atom": 4, "cohesive_energy_eV_per_atom": 5.31, "band_gap_eV": 0.0, "states_at_fermi_level_per_eV_per_atom": 0.11, "unenhanced_sommerfeld_coefficient_mJ_per_K2_per_mol_of_atoms": 0.25, "density_g_per_cm3": 3.75, "volume_Å3_per_atom": 19.23, "magnetic_order": "none", "dimensions_of_bonding": 3, "is_polar": false, "nearest_neighbours_Å": {"Sc–P": 2.65, "Sc–As": 2.7}, "neighbours": {"Sc1": "4 P (2 at 2.65 and 2 at 2.68 Å) and 2 As at 2.71 Å [ScP₄As₂ octahedron]", "Sc2": "5 P (1 at 2.65 and 4 at 2.68 Å) and 1 As at 2.70 Å [ScP₅As octahedron]", "As": "6 Sc (2 at 2.70 and 4 at 2.71 Å)", "P1": "6 Sc at 2.65 Å", "P2": "6 Sc at 2.68 Å"}, "shortest_distances_of_other_pairs_Å": {"Sc–Sc": 3.72}, "lowest_mixture_of_other_formulas": [{"formula": "ScP", "space_group": "Fm-3m", "share_of_atoms": 0.75, "formation_energy_eV_per_atom": -1.693, "structure_is_from": "the Materials Project"}, {"formula": "ScAs", "space_group": "Fm-3m", "share_of_atoms": 0.25, "formation_energy_eV_per_atom": -1.593, "structure_is_from": "the Materials Project"}], "energy_above_that_mixture_meV_per_atom": 4}, "structure": {"cell": {"a": 7.58, "b": 10.716, "c": 3.787}, "sites": [["Sc", "4g", 0.2451, 0, 0], ["Sc", "4j", 0, 0.2476, 0.5], ["As", "2c", 0.5, 0, 0.5], ["P", "2d", 0, 0, 0.5], ["P", "4e", 0.25, 0.25, 0]], "relaxed_in": "r²SCAN", "before_relaxation": {"source": "a calculated one from the Alexandria database", "space_group": "Cmmm", "cell": {"a": 7.576, "b": 10.709, "c": 3.787}, "sites": [["Sc", "4g", 0.2443, 0, 0], ["Sc", "4j", 0, 0.2472, 0.5], ["As", "2c", 0.5, 0, 0.5], ["P", "2d", 0, 0, 0.5], ["P", "4e", 0.25, 0.25, 0]]}}, "notes_on_the_results": {"notes": ["Through its 2 As and 4 P, Sc1 shares edges with 12 Sc, and corners with 6 Sc (Sc–P/As–Sc 180°). Through its 1 As and 5 P, Sc2 shares edges with 12 Sc, and corners with 6 Sc (Sc–P/As–Sc 180°).", "The relaxed crystal is itself among the listed phases, one from Alexandria.", "No lower state came from starting with parallel spins.", "Its electrons could fill whole bands, but these overlap the next by at least 1.16 eV."]}, "run_times": {"relaxation_and_ground_state": ["The learned potential PET-MAD, first guess at the structure, which DFT may not use (8 atoms): 18 s on 4 vCPUs (AMD EPYC).", "r²SCAN single point, 5 runs (8 atoms): from 6 s (224 k-points, spin-polarised, light settings) to 15 s (600 k-points) on 4 vCPUs (AMD EPYC), summing to 51 s.", "r²SCAN relaxation (8 atoms, 250 k-points, 4 steps): 8 s on 16 vCPUs (AMD EPYC).", "r²SCAN single point with band energies (8 atoms, 324 k-points, bands at 246 k-points): 9 s on 16 vCPUs (AMD EPYC).", "Together these used 9.1 vCPU-minutes."]}}